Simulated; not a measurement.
{"film": "W", "face": "W(110)", "precursor": "W((CH3)3CN)2(N(CH3)2)2", "co_reactants": ["O2", "CH3OH"], "about": "A calculated cycle of thermal atomic layer deposition (ALD), in growth on one face of the film itself, so it says nothing of nucleation on another material. Its values are calculated, and use a measurement only where they say so. The precursor and the process may never have been tried, and volatility wasn't calculated. * marks an adsorbed species, (g) a gas and (s) a solid. Formulas show which atoms are joined, and no multiple bonds.", "caveat": "In rev-vdW-DF2's tests of this slab with Cl, CO and an adatom, a finer k-mesh than the energies' moved an energy of adsorption by up to 0.04 eV (2.1%), a wider cell (where the site was the same) by 0.010 eV (0.5%), and more held layers by 0.02 eV (0.8%), where the percentages are of those energies' mean size.", "series": ["Thermal ALD on W(110) with O2 and then CH3OH, in which the metal's precursor changes", "Thermal ALD on W(110) from W((CH3)3CN)2(N(CH3)2)2, in which the co-reactant changes", "Thermal ALD from W((CH3)3CN)2(N(CH3)2)2 and O2 and then CH3OH, in which the film or its face changes"], "conditions": "W((CH3)3CN)2(N(CH3)2)2 at 10 Pa for 2 s, then O2 at 100 Pa for 10 s, then CH3OH at 100 Pa for 10 s, each followed by 5 s in vacuum.", "method": {"slab": "The slab was cut from the crystal at rev-vdW-DF2's lattice (a = 3.172 Å), and is 6.7 Å thick, with its lowest 50% of atoms held.", "dft": "Plane-wave PAW DFT in our DFT code. Each adsorbed fragment and each step was calculated alone on a slab about 11 to 14 Å wide. Learned potentials proposed poses and paths, and rev-vdW-DF2 gave the structures and the adsorbates' harmonic vibrations. r²SCAN+rVV10, optB88-vdW and RPBE are single points on those. optB88-vdW is close kin to rev-vdW-DF2, so their agreement shows little. RPBE has no dispersion, and can leave a molecule unbound on those structures, which acts as a false barrier to its landing, so its kinetics means little for bulky precursors.", "network": "The steps were listed by rule: the loss of each ligand, the scissions of small fragments, chosen transfers of H and of ligands, and the ways to volatile products. A step outside that list may be faster. A metal complex or silane that any of our cycles doses is taken only in the pose in which it lands, even where a step makes it on the face. Some have a form that is lower by 0.2 to about 2 eV, so such a step can be far too slow. A larger ligand breaks down only by the one or two routes that a rough search with the learned potential PET-MAD found easiest, and takes H in one order. That choice matters: for one Ru precursor, adding other cycles' carbon fragments cut the growth 7 to 600 times, and the precursor's own deposition thousands of times.", "rates": "Harmonic transition-state theory, on the adsorbates' own modes less a saddle's lowest, with those under 50 cm⁻¹ raised to that, and ideal gases with their full entropy. There's no tunnelling, and equivalent paths count once. Diffusion and a molecule's landing in its adsorbed state are assumed to have no barrier. An atom joins or leaves a solid, with no barrier, as a bare adatom. On a flat face a lone one usually lies well above the solid, so the last ligand may leave more easily at a real step or island. A metal atom can also do so with one of the face's O, as at a kink, and in a further run with one halogen. Either can give etching, which may or may not be real. Where DFT's layers of a compound film's own elements, or of Al or Zn, gather into islands, atoms also pass straight between those and the solids, which can speed etching as well as growth, though a step's values are a lone adatom's. Other atoms first have to leave theirs.", "simulation": "Our own mean-field rate equations, with 15 sites a nm² and nothing fitted to measurements, ran from the clean face for up to 100 cycles. Residues can go on building up for thousands, so even a growth that isn't marked as still changing may later fall, or stop. By-products never return, one with a metal, Si or B but no C or H leaves no faster than its vapour pressure in that functional allows (where it isn't also a reactant, and the calculated solids and 100 Pa of O2 can make it up; RPBE's is often many powers of ten above the others', and can give false etching), and the face keeps its structure. In a cycle, residues stay on top and block the face, and a solid that their chemical potentials favour is only noted. The precursor was also run by itself, on the steps that all its cycles on this face share, and once more with its metal's carbides, nitrides, oxides and phosphides free to grow and one atomic layer of the film within reach. Any carbon of its own can also become graphite, with no barrier, in a third such run, and in no other. In those three its own O, and its N except on a nitride, are crowded as its other fragments are. No other solid has a surface of its own, so the model can miss the growth of an oxide that ends a real window. The cycles ended sooner only where they repeated exactly, or were very slow to integrate. Any others are marked as still changing if their deposit varied by over 5% plus 0.005 atoms a nm² in the last 30, unless they swing. A swing's mean can depend on the time steps. Bare foreign adatoms that are under 1e-20 a site name no solid, unless the face also holds islands of them, or bare carbon chains.", "crowding": "A fragment's binding weakens as in DFT's layers of it, or of one with the same two or more atoms other than H, and steeply beyond the densest, which a small cell can make too sharp for a large ligand. Any other, and NH3, is raised by the layer's spreading pressure times its van der Waals footprint, and if it's volatile by at most its binding. Any attraction in DFT's layers is left out, unless single atoms gather into islands. A gas with a calculated vapour pressure counts as volatile above 1e-4 Pa, a sharp switch that can itself start or stop the growth. Only this cycle's own layers lend their curves, so another cycle on this face may crowd the same fragment differently. A molecule that may lie on top of the layer takes almost no room, so one that evaporates slowly can pile up past a layer. A metal complex's saddle is raised as its reactants are, and any other by the mean of its two sides. There are no hydrogen bonds between unlike species, so NH3 and H2O are hindered too much. In 5678 of our rev-vdW-DF2 calculations of a fragment or a saddle in a layer of another, made after this rule was chosen, the mean rise was 0.52 eV, and 0.80 eV by this rule, whose mean error was 0.50 eV (77% of the rises' mean size). 40% of those layers were of O, CO, Cl or F, and 75% on pure metals. A full layer can jam, since a step's products need their whole size in it, which can give a false lack of growth. Growth can be very sensitive to those sizes: making one residue 7% smaller cut one cycle's a hundredfold, and giving fragments that differ only in H their own sizes, in place of one, moved some onsets by over 200 K, in several functionals alike. The model also assumes that H crowds only H, that bare metal atoms crowd only each other, that a co-reactant's own O, N, halogen, Si, B, Al or Zn species crowd only each other (but for O beside a halide or oxide precursor), and that all the rest crowd each other. In DFT's layers those groups do crowd each other. The assumption stands in for a real layer's defects and for reactions on top of it, so the groups' amounts can add up to more than a real face holds. One further run has a single group. Where a layer was calculated in two cells, and its lone fragment binds more strongly in the wider one than in the narrower, that gain is left out, as is any smaller repulsion."}, "checks_against_measurements": ["This model missed our pass mark against published processes (70% of each outcome right, and temperatures within 50 K, better than guessing their median and 75% in order). So did an earlier version, whose cases guided its changes. It ran at its own doses, on flat faces, and is fitted to no case, but wasn't built blind to any. Growth counted, self-limited or not, at any temperature that the paper tried, unless one foreign solid stayed favoured. The figures are rev-vdW-DF2's. Its new cases are too few for a pass. Of 6 processes that grew the metal, it grew it in 3, but all of those are just old cases with one more dose. In 6 that grew an oxide or a nitride, it grew no metal, but nothing else either. For 7 precursors, its temperatures of decomposition were a mean 219 K from the published ones (42% of the absolute temperature; +162 K with its sign), or 120 K (23%; +40 K) if their carbon can become graphite, against 85 K for guessing their median. Many of the published ones are only upper bounds, and one is disputed. On the old cases, which are no test of the changes, it grew the metal in 19 of the 24 that did (RPBE in 4, and rev-vdW-DF2 in 2 if every adsorbate crowds every other), and wrongly in 3 of the 11 that didn't. It was off by 78 K (16%; +58 K) in 18 lowest reported temperatures of growth, against 47 K for guessing, and by 267 K (50%; +255 K) in 8 of decomposition, or 126 K (24%; +37 K) with graphite, against 86 K. Temperatures outside 50 to 650 °C count as those ends, and without graphite 9 of the 15 precursors didn't decompose below 650 °C. Most of the processes that grew the metal burn the ligands of Ru, Rh or Ir, and none confirms the model's growth from a chloride, or of a silicide or an aluminide.", "The model also missed our pass mark on published processes for Co, Cu, Ni, Pt, W and four nitrides, with no silicide or aluminide among them. They were listed beforehand, but the model was then changed after runs on closely related cycles, and a few weren't calculated. In rev-vdW-DF2 it grew the metal in 13 of 15 that did (7 if every adsorbate crowds every other, and 4 in RPBE), though two of those were only a Cu precursor's own decomposition. The count stayed at 13 until more of nitrogen's steps were added, which made it 14, but that came after these results had been seen, so the gain is no test. It grew the metal in just 2 of 12 more that had been set aside as poorer tests. It grew a conducting nitride in 2 of 10 that did, and only from 450 °C. Of 28 that gave an oxide, another nitride or nothing, it wrongly grew the conductor in 11 (4 with that crowding), and nothing in 14. With O₂ or O₃ as the only co-reactant, all 12 processes of Co, Cu, Ni and W really gave oxides, but it gave the metal in 7. It was off by a mean 122 K (23% of the absolute temperature; +89 K with its sign) in 11 lowest reported temperatures of growth, most of all on the nitrides, against 79 K for guessing their median. In 11 temperatures of decomposition, many only bounds and none on Cu or Ni, it was off by 264 K (51%; +264 K), or 135 K (26%; +84 K) with graphite, against 66 K. Those figures count as 650 °C the 2 that didn't grow below that, and the 7 that didn't decompose (1 with graphite).", "Against the tabulated enthalpies of 26 whole reactions of 12 precursors (halides, carbonyls and RuO₄), for each molecule of precursor, the mean absolute error was 1.57 eV (47% of the mean size) in rev-vdW-DF2, 1.59 (47%) in r²SCAN+rVV10, 1.94 (57%) in optB88-vdW and 1.76 (52%) in RPBE. Every one was too far uphill in every method, so the methods' spread doesn't show this error. VASP repeated three of them in all but RPBE, and was a further 0.05 to 0.36 eV uphill (2% to 13% of the error). In rev-vdW-DF2, 93 differences between them of over 0.3 eV (5.1 on average) were 15% off, and 95% had the right sign. So rev-vdW-DF2 missed our pass mark (0.5 eV and 15%). For 3 that burn two precursors' ligands, the mean absolute error was 5.53 eV (8.9% of the mean size) in rev-vdW-DF2, 4.46 (7.1%) in r²SCAN+rVV10, 5.67 (9.1%) in optB88-vdW and 4.88 (7.8%) in RPBE. So rev-vdW-DF2 missed our pass mark (the same).", "Against 15 barriers of small molecules on Ru, Rh, Ir and NiAl, derived from measurements (three are those of functionals that match molecular beams, one of them RPBE), the mean absolute error was 0.41 eV (46% of the mean size) in rev-vdW-DF2, 0.50 (55%) in r²SCAN+rVV10, 0.35 (39%) in optB88-vdW and 0.16 (18%) in RPBE. On average rev-vdW-DF2 put the 7 from the gas 0.56 eV (77%) too low, the 5 splittings on the surface 0.29 eV (31%) too low and the 3 recombinations 0.28 eV (22%) too high. In rev-vdW-DF2, 29 differences between them of over 0.2 eV (0.87 on average) were 58% off, and 86% had the right sign. So rev-vdW-DF2 missed our pass mark (0.2 eV and 25%, with differences under 50% off and 85% right in sign). RPBE met it. Trends between faces are barely tested. No measured case had a halogen, a precursor or a large ligand, or was on Mo or a silicide.", "Against 9 binding energies of H, O and small molecules on Ru, Rh and Ir, derived from measurements, the mean absolute error was 0.33 eV (29% of the mean size) in rev-vdW-DF2, 0.49 (43%) in r²SCAN+rVV10, 0.33 (29%) in optB88-vdW and 0.29 (25%) in RPBE. In rev-vdW-DF2, all of them were too strong. RPBE's error is mostly that of NH₃ and two alkanes, which it binds too weakly or not at all. In rev-vdW-DF2, 7 differences between them of over 0.2 eV (0.61 on average) were 25% off, and 100% had the right sign. So rev-vdW-DF2 missed our pass mark (0.2 eV and 25%, with differences under 50% off and 85% right in sign). Trends between faces are barely tested. No measured case had a halogen, a precursor or a large ligand, or was on Mo or a compound."], "this_network": {"fragments": 100, "steps": {"with a saddle": 187, "with no saddle on their lowest proposed path": 3, "with an estimated top": 2}, "layers": 18}, "how_steps_are_given": "Each functional's list is the reaction energy and the barrier (electronic, in eV), and log10 of the rate constant per second at 200, 300 and 400 °C. All are for the bare face, and count from reactants that lie apart, so crowding changes them. A rate is the constant times each reactant's coverage, and a landing's is for one site at its dose's pressure. The bonds and the prefactor are rev-vdW-DF2's, and the prefactor goes with the electronic barrier at 300 °C. The lists of fastest steps rank only scissions, chosen transfers and desorption, and not additions or most other reverse steps, which may be faster.", "cycle": {"simulation": "rev-vdW-DF2's at 525 °C", "outcome": "self-limited growth", "its last cycle's balance for each W atom, to two figures, without traces but with side reactions, which an endless supply of gas can make huge": "W((CH3)3CN)2(N(CH3)2)2(g) + 4400 CH3OH(g) + 77 O2(g) → W(s) + 140 CO2(g) + 0.36 HCHO(g) + 4300 CO(g) + 8800 H2(g) + 2 N2(g)", "route": "One closed route along that cycle's net flows, for one unit of W. Others run beside it, so its net reaction needn't be the balance. On balance this route takes up no CH3OH.", "net": {"reaction": "W((CH3)3CN)2(N(CH3)2)2(g) + 12 O2(g) → W(s) + 12 CO2(g) + 15 H2(g) + 2 N2(g)", "electronic energy, and free energy at 200, 300 and 400 °C with each gas at 1 bar, in eV": {"rev-vdW-DF2": [-41.14, -52.99, -54.9, -56.84], "r²SCAN+rVV10": [-39.35, -51.2, -53.1, -55.05], "optB88-vdW": [-41.37, -53.22, -55.12, -57.07], "RPBE": [-41.82, -53.67, -55.58, -57.52]}, "agreement": "The functionals agree on the sign at 300 °C, where they differ by up to 2.48 eV, or 5% of its mean size.", "by_other_methods": {"about": "Enthalpy at 298 K, partly from measurement. The gases and the solid's free atoms are in each method, in Gaussians, with rev-vdW-DF2's vibrations. The atoms condense by their elements' measured enthalpies of sublimation (CRC Handbook, 2000), and a compound forms from its elements in rev-vdW-DF2. It has no spin–orbit coupling, whose lowering of a heavy atom would put deposition further downhill. No rate or simulation uses it. Against the tabulated enthalpies of 12 reductions of gaseous halides and oxides by H₂, the mean absolute error was 0.46 eV (20% of the mean size) in ωB97M-V, 0.55 (23%) in ωB97M(2) and 0.35 (15%) in CCSD(T). So ωB97M-V missed our pass mark (0.5 eV and 15%). On the 26 reactions by which the slabs' methods were checked, the mean absolute error was 0.72 eV (21% of the mean size) in ωB97M-V, 0.85 (25%) in ωB97M(2) and 0.32 (9.4%) in CCSD(T). On the 3 that burn ligands, the mean absolute error was 1.68 eV (2.7% of the mean size) in ωB97M-V, 1.68 (2.7%) in ωB97M(2) and 0.32 (2.1%) in CCSD(T) (on the 1 that gave a value). No scored case had Rh or Ir.", "enthalpy_at_25_°C_eV": {"ωB97M-V": -45.67, "ωB97M(2)": -45.41}}}, "doses": [{"dose": "W((CH3)3CN)2(N(CH3)2)2", "sum": "W((CH3)3CN)2(N(CH3)2)2(g) → W(s) + 15 H2(g) + 2 N2(g) + 6 C2*", "steps": [{"step": "W((CH3)3CN)2(N(CH3)2)2(g) → W((CH3)3CN)2(N(CH3)2)2*", "rev-vdW-DF2": [-4.58, 0.0, 3.6, 3.6, 3.5], "r²SCAN+rVV10": [-5.2, 0.0, 3.6, 3.6, 3.5], "optB88-vdW": [-4.61, 0.0, 3.6, 3.6, 3.5], "RPBE": [-0.61, 0.0, -0.2, -1.4, -2.1]}, {"step": "W((CH3)3CN)2(N(CH3)2)2* → W((CH3)3CN)2(N(CH3)2)* + N(CH3)2*", "rev-vdW-DF2": [-0.97, 0.19, 12.0, 12.3, 12.5], "r²SCAN+rVV10": [-1.11, 0.18, 12.1, 12.4, 12.6], "optB88-vdW": [-0.86, 0.2, 11.9, 12.2, 12.5], "RPBE": [-1.41, 0.0, 13.0, 13.1, 13.1], "bonds_at_the_saddle": "W–N 3.57 Å", "log10_prefactor": 14.0}, {"step": "W((CH3)3CN)2(N(CH3)2)* → W((CH3)3CN)2* + N(CH3)2*", "rev-vdW-DF2": [-0.44, 0.96, 2.8, 4.5, 5.7], "r²SCAN+rVV10": [-0.4, 1.01, 2.3, 4.1, 5.3], "optB88-vdW": [-0.46, 1.0, 2.4, 4.1, 5.4], "RPBE": [-0.55, 1.39, -1.8, 0.7, 2.5], "bonds_at_the_saddle": "W–N 2.59 Å", "log10_prefactor": 12.9}, {"step": "W((CH3)3CN)2* → W(CH3C(CH2)(CH3)N)((CH3)3CN)* + H*", "rev-vdW-DF2": [-0.76, 0.68, 6.2, 7.1, 7.8], "r²SCAN+rVV10": [-1.08, 0.5, 8.2, 8.8, 9.2], "optB88-vdW": [-0.46, 0.98, 3.1, 4.5, 5.6], "RPBE": [0.06, 1.5, -2.4, 0.0, 1.7], "bonds_at_the_saddle": "C–H 1.41 Å", "log10_prefactor": 13.2}, {"step": "W(CH3C(CH2)(CH3)N)((CH3)3CN)* → W((CH3)3CN)* + CH3C(CH2)(CH3)N*", "rev-vdW-DF2": [-0.15, 0.86, 5.2, 6.9, 8.0], "r²SCAN+rVV10": [-0.23, 1.01, 3.6, 5.5, 6.9], "optB88-vdW": [-0.17, 0.74, 6.5, 7.9, 8.9], "RPBE": [-0.37, 0.4, 10.2, 10.9, 11.5], "bonds_at_the_saddle": "W–C 3.19 Å", "log10_prefactor": 14.5}, {"step": "W((CH3)3CN)* → W(CH3C(CH2)(CH3)N)* + H*", "rev-vdW-DF2": [-0.2, 0.68, 6.5, 7.6, 8.3], "r²SCAN+rVV10": [-0.3, 0.7, 6.3, 7.4, 8.2], "optB88-vdW": [-0.15, 0.75, 5.8, 7.0, 7.8], "RPBE": [-0.17, 0.72, 6.1, 7.2, 8.0], "bonds_at_the_saddle": "C–H 1.49 Å", "log10_prefactor": 13.5}, {"step": "W(CH3C(CH2)(CH3)N)* → W* + CH3C(CH2)(CH3)N*", "rev-vdW-DF2": [-0.29, 0.15, 11.0, 11.3, 11.5], "r²SCAN+rVV10": [-0.36, 0.14, 11.1, 11.4, 11.6], "optB88-vdW": [-0.22, 0.16, 10.8, 11.1, 11.4], "RPBE": [-0.25, 0.21, 10.4, 10.8, 11.0], "bonds_at_the_saddle": "W–C 2.58 Å", "log10_prefactor": 12.6}, {"step": "CH3C(CH2)(CH3)N* → CH3C(CH3)N* + CH2*", "times": "2", "rev-vdW-DF2": [-0.38, 0.55, 8.2, 9.2, 9.8], "r²SCAN+rVV10": [-0.45, 0.53, 8.4, 9.3, 9.9], "optB88-vdW": [-0.34, 0.59, 7.8, 8.8, 9.5], "RPBE": [-0.37, 0.59, 7.7, 8.7, 9.5], "bonds_at_the_saddle": "C–C 2.09 Å", "log10_prefactor": 14.0}, {"step": "CH3C(CH3)N* → CH3C(CH2)N* + H*", "times": "2", "rev-vdW-DF2": [-0.7, 0.57, 8.0, 8.9, 9.5], "r²SCAN+rVV10": [-0.9, 0.59, 7.8, 8.7, 9.3], "optB88-vdW": [-0.58, 0.65, 7.2, 8.2, 8.9], "RPBE": [-0.59, 0.64, 7.3, 8.3, 9.0], "bonds_at_the_saddle": "C–H 1.54 Å", "log10_prefactor": 13.9}, {"step": "CH3C(CH2)N* → CH3C(CH)N* + H*", "times": "2", "rev-vdW-DF2": [-0.54, 0.35, 10.4, 10.9, 11.2], "r²SCAN+rVV10": [-0.64, 0.35, 10.4, 10.9, 11.3], "optB88-vdW": [-0.54, 0.39, 10.0, 10.6, 11.0], "RPBE": [-0.55, 0.37, 10.2, 10.7, 11.1], "bonds_at_the_saddle": "C–H 1.53 Å", "log10_prefactor": 14.0}, {"step": "CH3C(CH)N* → CH3CN* + CH*", "times": "2", "rev-vdW-DF2": [-0.93, 0.64, 7.1, 8.2, 8.9], "r²SCAN+rVV10": [-1.23, 0.55, 8.1, 9.0, 9.6], "optB88-vdW": [-0.84, 0.73, 6.1, 7.3, 8.2], "RPBE": [-0.96, 0.71, 6.3, 7.6, 8.4], "bonds_at_the_saddle": "C–C 1.91 Å", "log10_prefactor": 13.8}, {"step": "N(CH3)2* → CH3NCH2* + H*", "times": "2", "rev-vdW-DF2": [-0.93, 0.49, 8.7, 9.4, 9.9], "r²SCAN+rVV10": [-1.16, 0.49, 8.6, 9.3, 9.8], "optB88-vdW": [-0.8, 0.57, 7.8, 8.7, 9.3], "RPBE": [-0.86, 0.54, 8.1, 8.9, 9.5], "bonds_at_the_saddle": "C–H 1.47 Å", "log10_prefactor": 13.7}, {"step": "CH3NCH2* → CH3NCH* + H*", "times": "2", "rev-vdW-DF2": [-0.7, 0.27, 11.2, 11.6, 11.9], "r²SCAN+rVV10": [-0.89, 0.28, 11.1, 11.5, 11.8], "optB88-vdW": [-0.64, 0.3, 11.0, 11.4, 11.7], "RPBE": [-0.67, 0.29, 11.0, 11.4, 11.7], "bonds_at_the_saddle": "C–H 1.63 Å", "log10_prefactor": 14.0}, {"step": "CH3NCH* → CH3N* + CH*", "times": "2", "rev-vdW-DF2": [-1.26, 0.59, 7.2, 8.2, 8.9], "r²SCAN+rVV10": [-1.36, 0.69, 6.2, 7.4, 8.2], "optB88-vdW": [-1.29, 0.53, 7.8, 8.7, 9.4], "RPBE": [-1.3, 0.57, 7.4, 8.4, 9.1], "bonds_at_the_saddle": "C–N 2.00 Å", "log10_prefactor": 13.4}, {"step": "CH3CN* → CH2CN* + H*", "times": "2", "rev-vdW-DF2": [0.31, 0.92, 4.6, 6.1, 7.1], "r²SCAN+rVV10": [0.25, 0.96, 4.1, 5.7, 6.8], "optB88-vdW": [0.38, 1.0, 3.7, 5.4, 6.5], "RPBE": [0.41, 1.05, 3.2, 4.9, 6.1], "bonds_at_the_saddle": "C–H 1.59 Å", "log10_prefactor": 14.1}, {"step": "CH2CN* → CHCN* + H*", "times": "2", "rev-vdW-DF2": [-0.27, 0.78, 6.0, 7.2, 8.1], "r²SCAN+rVV10": [-0.45, 0.71, 6.8, 7.9, 8.6], "optB88-vdW": [-0.16, 0.89, 4.8, 6.2, 7.2], "RPBE": [-0.13, 0.92, 4.5, 6.0, 7.0], "bonds_at_the_saddle": "C–H 1.43 Å", "log10_prefactor": 14.1}, {"step": "CHCN* → CN* + CH*", "times": "2", "rev-vdW-DF2": [-1.27, 0.35, 9.8, 10.4, 10.8], "r²SCAN+rVV10": [-1.48, 0.36, 9.7, 10.3, 10.8], "optB88-vdW": [-1.31, 0.33, 10.0, 10.6, 11.0], "RPBE": [-1.34, 0.35, 9.8, 10.4, 10.8], "bonds_at_the_saddle": "C–C 1.94 Å", "log10_prefactor": 13.5}, {"step": "CH3N* → CH2N* + H*", "times": "2", "rev-vdW-DF2": [-0.19, 0.52, 8.1, 8.8, 9.3], "r²SCAN+rVV10": [-0.3, 0.49, 8.4, 9.1, 9.6], "optB88-vdW": [-0.13, 0.6, 7.2, 8.1, 8.7], "RPBE": [-0.11, 0.62, 7.0, 7.9, 8.6], "bonds_at_the_saddle": "C–H 1.56 Å", "log10_prefactor": 13.4}, {"step": "CH2N* → HCN* + H*", "times": "2", "rev-vdW-DF2": [-0.84, 0.38, 10.5, 10.9, 11.3], "r²SCAN+rVV10": [-1.12, 0.27, 11.6, 11.9, 12.1], "optB88-vdW": [-0.72, 0.49, 9.3, 10.0, 10.5], "RPBE": [-0.79, 0.45, 9.7, 10.3, 10.7], "bonds_at_the_saddle": "C–H 1.45 Å", "log10_prefactor": 14.3}, {"step": "HCN* → CN* + H*", "times": "2", "rev-vdW-DF2": [-0.06, 1.19, 2.1, 4.1, 5.5], "r²SCAN+rVV10": [-0.16, 1.24, 1.5, 3.6, 5.1], "optB88-vdW": [-0.03, 1.22, 1.8, 3.8, 5.3], "RPBE": [-0.04, 1.24, 1.5, 3.6, 5.1], "bonds_at_the_saddle": "C–H 1.61 Å", "log10_prefactor": 14.5}, {"step": "CN* → C* + N*", "times": "4", "rev-vdW-DF2": [-0.63, 1.5, -2.3, 0.4, 2.3], "r²SCAN+rVV10": [-0.75, 1.57, -3.1, -0.3, 1.8], "optB88-vdW": [-0.63, 1.48, -2.1, 0.6, 2.5], "RPBE": [-0.54, 1.49, -2.2, 0.5, 2.4], "bonds_at_the_saddle": "C–N 1.85 Å", "log10_prefactor": 13.6}, {"step": "CH2* → CH* + H*", "times": "2", "rev-vdW-DF2": [-0.88, 0.18, 11.9, 12.1, 12.2], "r²SCAN+rVV10": [-1.08, 0.09, 12.8, 12.9, 12.9], "optB88-vdW": [-0.86, 0.22, 11.4, 11.7, 11.9], "RPBE": [-0.92, 0.15, 12.2, 12.3, 12.5], "bonds_at_the_saddle": "C–H 1.46 Å", "log10_prefactor": 13.7}, {"step": "CH* → C* + H*", "times": "8", "rev-vdW-DF2": [0.11, 1.28, 0.6, 2.8, 4.4], "r²SCAN+rVV10": [0.01, 1.27, 0.7, 2.9, 4.4], "optB88-vdW": [0.17, 1.33, 0.1, 2.3, 4.0], "RPBE": [0.25, 1.32, 0.2, 2.5, 4.1], "bonds_at_the_saddle": "C–H 1.58 Å", "log10_prefactor": 14.1}, {"step": "2 C* → C2*", "times": "6", "rev-vdW-DF2": [-0.17, 1.71, -4.8, -1.7, 0.5], "r²SCAN+rVV10": [-0.07, 1.87, -6.5, -3.1, -0.7], "optB88-vdW": [-0.24, 1.65, -4.1, -1.1, 1.0], "RPBE": [-0.37, 1.5, -2.5, 0.2, 2.2], "bonds_at_the_saddle": "C–C 2.04 Å", "log10_prefactor": 13.4}, {"step": "2 H* → H2*", "times": "15", "rev-vdW-DF2": [1.03, 1.07, 2.5, 4.6, 6.0], "r²SCAN+rVV10": [1.21, 1.23, 0.6, 3.0, 4.8], "optB88-vdW": [1.0, 1.05, 2.8, 4.7, 6.1], "RPBE": [1.01, 1.06, 2.7, 4.7, 6.1], "bonds_at_the_saddle": "H–H 1.05 Å", "log10_prefactor": 14.0}, {"step": "H2* → H2(g)", "times": "15", "rev-vdW-DF2": [0.43, 0.43, 10.3, 11.0, 11.5], "r²SCAN+rVV10": [0.58, 0.58, 8.8, 9.7, 10.4], "optB88-vdW": [0.37, 0.37, 11.0, 11.5, 11.9], "RPBE": [0.25, 0.25, 12.2, 12.6, 12.8], "log10_prefactor": 14.8}, {"step": "2 N* → N2*", "times": "2", "rev-vdW-DF2": [2.17, 2.52, -13.3, -8.6, -5.3], "r²SCAN+rVV10": [2.31, 2.74, -15.6, -10.6, -7.0], "optB88-vdW": [2.24, 2.54, -13.4, -8.8, -5.5], "RPBE": [2.15, 2.49, -12.9, -8.3, -5.1], "bonds_at_the_saddle": "N–N 1.79 Å", "log10_prefactor": 13.5}, {"step": "N2* → N2(g)", "times": "2", "rev-vdW-DF2": [1.7, 1.7, -1.6, 1.5, 3.6], "r²SCAN+rVV10": [2.02, 2.02, -5.1, -1.4, 1.2], "optB88-vdW": [1.55, 1.55, 0.0, 2.8, 4.8], "RPBE": [0.9, 0.9, 6.9, 8.5, 9.7], "log10_prefactor": 16.4}, {"step": "W* → W(s)", "reaction_energy_eV": {"rev-vdW-DF2": -1.3, "r²SCAN+rVV10": -1.36, "optB88-vdW": -1.22, "RPBE": -1.2}}]}, {"dose": "O2", "sum": "12 O2(g) + 6 C2* → 12 CO2(g)", "steps": [{"step": "O2(g) → O2*", "times": "12", "rev-vdW-DF2": [-1.62, 0.0, 5.2, 5.1, 5.1], "r²SCAN+rVV10": [-1.41, 0.0, 5.2, 5.1, 5.1], "optB88-vdW": [-1.65, 0.0, 5.2, 5.1, 5.1], "RPBE": [-1.17, 0.0, 5.2, 5.1, 5.1]}, {"step": "O2* → 2 O*, with no saddle by assumption", "times": "12", "note": "Many starts of O2* fell apart as they relaxed on the learned potential PET-MAD, so the simulation lets it split and rejoin with no saddle, beside any path that has one. DFT didn't test that.", "reaction_energy_eV": {"rev-vdW-DF2": -6.97, "r²SCAN+rVV10": -7.58, "optB88-vdW": -6.98, "RPBE": -6.43}}, {"step": "C2* + O* → CCO*", "times": "6", "rev-vdW-DF2": [2.29, 2.89, -17.4, -12.1, -8.3], "r²SCAN+rVV10": [2.57, 3.2, -20.7, -14.8, -10.6], "optB88-vdW": [2.31, 2.9, -17.4, -12.1, -8.3], "RPBE": [2.12, 2.87, -17.2, -11.9, -8.1], "bonds_at_the_saddle": "C–O 1.58 Å", "log10_prefactor": 13.4}, {"step": "CCO* → CO* + C*", "times": "6", "rev-vdW-DF2": [-0.27, 0.83, 4.9, 6.5, 7.6], "r²SCAN+rVV10": [-0.43, 0.89, 4.3, 6.0, 7.1], "optB88-vdW": [-0.26, 0.77, 5.6, 7.0, 8.0], "RPBE": [-0.22, 0.62, 7.2, 8.3, 9.2], "bonds_at_the_saddle": "C–C 1.76 Å", "log10_prefactor": 13.8}, {"step": "C* + O* → CO*", "times": "6", "rev-vdW-DF2": [1.85, 2.49, -13.0, -8.4, -5.2], "r²SCAN+rVV10": [2.06, 2.76, -15.9, -10.8, -7.2], "optB88-vdW": [1.81, 2.45, -12.6, -8.0, -4.9], "RPBE": [1.53, 2.36, -11.6, -7.2, -4.2], "bonds_at_the_saddle": "C–O 1.88 Å", "log10_prefactor": 13.5}, {"step": "CO* + O* → CO2*", "times": "12", "rev-vdW-DF2": [1.52, 1.69, -5.3, -2.2, 0.0], "r²SCAN+rVV10": [1.7, 1.89, -7.4, -3.9, -1.4], "optB88-vdW": [1.53, 1.68, -5.2, -2.1, 0.1], "RPBE": [1.56, 1.71, -5.5, -2.4, -0.1], "bonds_at_the_saddle": "C–O 1.69 Å", "log10_prefactor": 12.7}, {"step": "CO2* → CO2(g)", "times": "12", "rev-vdW-DF2": [1.63, 1.63, -0.7, 2.3, 4.4], "r²SCAN+rVV10": [1.89, 1.89, -3.5, 0.0, 2.4], "optB88-vdW": [1.58, 1.58, -0.2, 2.7, 4.7], "RPBE": [0.7, 0.7, 9.2, 10.4, 11.3], "log10_prefactor": 16.6}]}]}, "competing_reactions": {"fastest_steps_of_each_reactant_and_ligand": {"W((CH3)3CN)2(N(CH3)2)2*": [{"step": "W((CH3)3CN)2(N(CH3)2)2* → W((CH3)3CN)2(N(CH3)2)* + N(CH3)2*", "values": "as above"}, {"step": "W((CH3)3CN)2(N(CH3)2)2* → W(CH3C(CH2)(CH3)N)((CH3)3CN)(N(CH3)2)2* + H*", "rev-vdW-DF2": [-0.68, 0.55, 8.5, 9.3, 9.8], "r²SCAN+rVV10": [-0.81, 0.58, 8.1, 9.0, 9.6], "optB88-vdW": [-0.56, 0.64, 7.5, 8.5, 9.2], "RPBE": [-0.55, 0.68, 7.1, 8.2, 8.9], "bonds_at_the_saddle": "C–H 1.51 Å", "log10_prefactor": 14.1}, {"step": "W((CH3)3CN)2(N(CH3)2)2* → W((CH3)3CN)2(CH3NCH2)(N(CH3)2)* + H*", "rev-vdW-DF2": [-1.07, 0.54, 8.3, 9.1, 9.7], "r²SCAN+rVV10": [-1.29, 0.51, 8.5, 9.3, 9.8], "optB88-vdW": [-0.92, 0.7, 6.6, 7.7, 8.5], "RPBE": [-1.03, 0.88, 4.7, 6.1, 7.1], "bonds_at_the_saddle": "C–H 1.54 Å", "log10_prefactor": 13.8}, {"step": "W((CH3)3CN)2(N(CH3)2)2* → W((CH3)3CN)2(N(CH3)2)2(g)", "rev-vdW-DF2": [4.58, 4.58, -25.4, -16.9, -10.9], "r²SCAN+rVV10": [5.2, 5.2, -32.0, -22.3, -15.5], "optB88-vdW": [4.61, 4.61, -25.8, -17.2, -11.1], "RPBE": [0.61, 0.61, 13.0, 13.1, 13.1], "log10_prefactor": 23.4}], "O2*": [{"step": "O2* → 2 O*, with no saddle by assumption", "values": "as above"}, {"step": "O2* → 2 O*", "rev-vdW-DF2": [-6.97, 0.11, 11.4, 11.6, 11.7], "r²SCAN+rVV10": [-7.58, 0.09, 11.6, 11.8, 11.9], "optB88-vdW": [-6.98, 0.1, 11.5, 11.6, 11.8], "RPBE": [-6.43, 0.18, 10.6, 10.9, 11.2], "bonds_at_the_saddle": "O–O 1.30 Å", "log10_prefactor": 12.5}, {"step": "O2* → O2(g)", "rev-vdW-DF2": [1.62, 1.62, -0.9, 2.0, 4.0], "r²SCAN+rVV10": [1.41, 1.41, 1.3, 3.8, 5.5], "optB88-vdW": [1.65, 1.65, -1.2, 1.7, 3.7], "RPBE": [1.17, 1.17, 3.9, 5.9, 7.3], "log10_prefactor": 16.2}], "CH3OH*": [{"step": "CH3OH* → CH3O* + H*", "rev-vdW-DF2": [-1.48, 0.32, 10.9, 11.2, 11.4], "r²SCAN+rVV10": [-1.67, 0.31, 10.9, 11.2, 11.4], "optB88-vdW": [-1.46, 0.37, 10.3, 10.7, 11.0], "RPBE": [-1.22, 0.47, 9.3, 9.9, 10.3], "bonds_at_the_saddle": "O–H 1.19 Å", "log10_prefactor": 14.0}, {"step": "CH3OH* → CH3OH(g)", "rev-vdW-DF2": [0.9, 0.9, 7.2, 8.7, 9.7], "r²SCAN+rVV10": [1.05, 1.05, 5.6, 7.4, 8.6], "optB88-vdW": [0.92, 0.92, 7.0, 8.5, 9.6], "RPBE": [0.32, 0.32, 13.0, 13.1, 13.1], "log10_prefactor": 16.6}, {"step": "N(CH3)2* + CH3OH* → HN(CH3)2* + CH3O*", "rev-vdW-DF2": [-0.74, 0.46, 7.8, 8.7, 9.3], "r²SCAN+rVV10": [-0.8, 0.51, 7.3, 8.3, 8.9], "optB88-vdW": [-0.78, 0.43, 8.2, 9.0, 9.5], "RPBE": [-0.72, 0.41, 8.4, 9.1, 9.7], "bonds_at_the_saddle": "O–H 0.99 Å, N–H 2.35 Å", "log10_prefactor": 12.7}], "(CH3)3CN*": [{"step": "(CH3)3CN* → CH3C(CH2)(CH3)N* + H*", "rev-vdW-DF2": [-0.32, 0.85, 5.2, 6.5, 7.4], "r²SCAN+rVV10": [-0.48, 0.87, 5.0, 6.4, 7.3], "optB88-vdW": [-0.18, 0.95, 4.1, 5.6, 6.7], "RPBE": [-0.12, 0.98, 3.8, 5.3, 6.4], "bonds_at_the_saddle": "C–H 1.56 Å", "log10_prefactor": 14.0}, {"step": "(CH3)3CN* + O* → CH3C(CH2)(CH3)N* + OH*", "rev-vdW-DF2": [0.97, 1.61, -3.7, -0.9, 1.0], "r²SCAN+rVV10": [0.93, 1.66, -4.2, -1.4, 0.6], "optB88-vdW": [1.09, 1.7, -4.7, -1.7, 0.3], "RPBE": [1.17, 1.8, -5.7, -2.6, -0.4], "bonds_at_the_saddle": "C–H 1.56 Å, H–O 1.13 Å", "log10_prefactor": 13.2}], "N(CH3)2*": [{"step": "N(CH3)2* → CH3NCH2* + H*", "values": "as above"}, {"step": "N(CH3)2* + CH3OH* → HN(CH3)2* + CH3O*", "values": "as above"}]}, "the_precursor_alone": {"about": "One dose and purge of the precursor on the clean face at 400 °C, in rev-vdW-DF2's simulation.", "gases_given_off_less_taken_up_per_nm2": {"H2(g)": 11, "W((CH3)3CN)2(N(CH3)2)2(g)": -0.76, "N2(g)": 0.04, "CH3C(CH2)CH3(g)": 0.0084}, "left_on_each_nm2": {"C2*": 4.5, "N*": 2.9, "C*": 0.061}, "one_of_its_routes": "W((CH3)3CN)2(N(CH3)2)2(g) → W(s) + 15 H2(g) + 6 C2* + 4 N*", "steps": [{"step": "W((CH3)3CN)2(N(CH3)2)2(g) → W((CH3)3CN)2(N(CH3)2)2*", "values": "as above"}, {"step": "W((CH3)3CN)2(N(CH3)2)2* → W((CH3)3CN)2(N(CH3)2)* + N(CH3)2*", "values": "as above"}, {"step": "W((CH3)3CN)2(N(CH3)2)* → W((CH3)3CN)2* + N(CH3)2*", "values": "as above"}, {"step": "W((CH3)3CN)2* → W(CH3C(CH2)(CH3)N)((CH3)3CN)* + H*", "values": "as above"}, {"step": "W(CH3C(CH2)(CH3)N)((CH3)3CN)* → W((CH3)3CN)* + CH3C(CH2)(CH3)N*", "values": "as above"}, {"step": "W((CH3)3CN)* → W(CH3C(CH2)(CH3)N)* + H*", "values": "as above"}, {"step": "W(CH3C(CH2)(CH3)N)* → W* + CH3C(CH2)(CH3)N*", "values": "as above"}, {"step": "CH3C(CH2)(CH3)N* → CH3C(CH3)N* + CH2*", "times": "2", "values": "as above"}, {"step": "CH3C(CH3)N* → CH3C(CH2)N* + H*", "times": "2", "values": "as above"}, {"step": "CH3C(CH2)N* → CH3C(CH)N* + H*", "times": "2", "values": "as above"}, {"step": "CH3C(CH)N* → CH3CN* + CH*", "times": "2", "values": "as above"}, {"step": "N(CH3)2* → CH3NCH2* + H*", "times": "2", "values": "as above"}, {"step": "CH3NCH2* → CH3NCH* + H*", "times": "2", "values": "as above"}, {"step": "CH3NCH* → CH3N* + CH*", "times": "2", "values": "as above"}, {"step": "CH3CN* → CH2CN* + H*", "times": "2", "values": "as above"}, {"step": "CH2CN* → CHCN* + H*", "times": "2", "values": "as above"}, {"step": "CHCN* → CN* + CH*", "times": "2", "values": "as above"}, {"step": "CH3N* → CH2N* + H*", "times": "2", "values": "as above"}, {"step": "CH2N* → HCN* + H*", "times": "2", "values": "as above"}, {"step": "HCN* → CH* + N*", "times": "2", "rev-vdW-DF2": [-0.8, 0.97, 3.3, 5.0, 6.3], "r²SCAN+rVV10": [-0.92, 1.04, 2.6, 4.5, 5.8], "optB88-vdW": [-0.84, 0.92, 3.9, 5.5, 6.7], "RPBE": [-0.83, 0.98, 3.2, 5.0, 6.2], "bonds_at_the_saddle": "C–N 2.00 Å", "log10_prefactor": 13.6}, {"step": "CN* → C* + N*", "times": "2", "values": "as above"}, {"step": "CH2* → CH* + H*", "times": "2", "values": "as above"}, {"step": "CH* → C* + H*", "times": "10", "values": "as above"}, {"step": "2 C* → C2*", "times": "6", "values": "as above"}, {"step": "2 H* → H2*", "times": "15", "values": "as above"}, {"step": "H2* → H2(g)", "times": "15", "values": "as above"}, {"step": "W* → W(s)", "values": "as above"}]}, "by_thermodynamics": {"about": "Each reactant's most favourable overall reaction by itself or with the film, whatever its rate, among the calculated solids and this network's gases, by rev-vdW-DF2's free energy at 300 °C.", "W((CH3)3CN)2(N(CH3)2)2": {"reaction": "19 W(s) + W((CH3)3CN)2(N(CH3)2)2(g) → 4 W2N(s) + 12 WC(s) + 15 H2(g)", "electronic energy, and free energy at 200, 300 and 400 °C with each gas at 1 bar, in eV": {"rev-vdW-DF2": [-3.32, -14.01, -15.5, -17.01], "r²SCAN+rVV10": [-1.7, -12.39, -13.88, -15.39], "optB88-vdW": [-2.78, -13.46, -14.96, -16.47], "RPBE": [2.72, -7.97, -9.46, -10.97]}, "agreement": "The functionals agree on the sign at 300 °C, where they differ by up to 6.04 eV, or 45% of its mean size."}, "O2": {"reaction": "0.7234 W(s) + O2(g) → 0.04255 W17O47(s)", "electronic energy, and free energy at 200, 300 and 400 °C with each gas at 1 bar, in eV": {"rev-vdW-DF2": [-6.19, -5.28, -5.1, -4.92], "r²SCAN+rVV10": [-6.32, -5.42, -5.24, -5.06], "optB88-vdW": [-6.47, -5.56, -5.38, -5.2], "RPBE": [-5.42, -4.51, -4.33, -4.15]}, "agreement": "The functionals agree on the sign at 300 °C, where they differ by up to 1.05 eV, or 21% of its mean size."}, "CH3OH": {"reaction": "1.362 W(s) + CH3OH(g) → 0.02128 W17O47(s) + WC(s) + 2 H2(g)", "electronic energy, and free energy at 200, 300 and 400 °C with each gas at 1 bar, in eV": {"rev-vdW-DF2": [-1.29, -1.99, -2.04, -2.11], "r²SCAN+rVV10": [-1.2, -1.9, -1.96, -2.02], "optB88-vdW": [-1.41, -2.11, -2.16, -2.23], "RPBE": [-0.6, -1.29, -1.35, -1.41]}, "agreement": "The functionals agree on the sign at 300 °C, where they differ by up to 0.81 eV, or 43% of its mean size."}}, "decomposition_in_the_gas": {"method": "Single points in Gaussian bases in our DFT code, on PBE0-D3(BJ) structures, for the single steps that a search with the learned potential OrbMol-v2 found likeliest. Saddles have transition-state theory's rates, and bonds that break without one a ceiling, from rejoining at every collision. The rates are for 10 Pa of the vapour in 100 Pa of N2, and are forward ones alone, so less is lost where the products rejoin. Surfaces, chains and routes of several steps aren't counted, and can be far faster. Against 5 measured rates of silanes' and aluminium alkyls' eliminations at high pressure, the rates were off by a mean factor of 18.1 in ωB97M-V, 19.8 in PBE0-D3(BJ) and 86.0 in r²SCAN-D4. As free-energy barriers, in ωB97M-V, 8 differences between them of over 0.2 eV (0.68 on average) were 29% off, and 100% had the right sign. So ωB97M-V missed our pass mark (tenfold, with differences under 50% off and 85% right in sign). No transition metal's rate was checked, nor the slowing at low pressure. These rates aren't in the simulation.", "W((CH3)3CN)2(N(CH3)2)2": {"fastest_at_400_°C": "W((CH3)3CN)2(N(CH3)2)2 → W((CH3)3CN)2(CH3NCH2) + HN(CH3)2", "log10 of the calculated channels' forward rate per second at 200, 300 and 400 °C": {"ωB97M-V": [-10.3, -5.3, -1.9], "PBE0-D3(BJ)": [-10.3, -5.1, -1.4], "r²SCAN-D4": [-8.5, -3.5, -0.1], "ωB97M(2)": [-10.2, -5.3, -1.8]}}, "O2": {"fastest_at_400_°C": "O2 → 2 O", "log10 of a ceiling on the calculated channels' forward rate per second at 200, 300 and 400 °C": {"ωB97M-V": [-48.3, -38.7, -32.0], "PBE0-D3(BJ)": [-49.1, -39.4, -32.5], "r²SCAN-D4": [-51.4, -41.2, -34.1], "ωB97M(2)": [-47.9, -38.4, -31.7], "CCSD(T)": [-45.8, -36.6, -30.2]}}, "CH3OH": {"fastest_at_400_°C": "CH3OH → CH3 + OH", "log10 of a ceiling on the calculated channels' forward rate per second at 200, 300 and 400 °C": {"ωB97M-V": [-27.2, -20.1, -15.0], "PBE0-D3(BJ)": [-26.3, -19.3, -14.4], "r²SCAN-D4": [-24.5, -17.9, -13.2], "ωB97M(2)": [-27.5, -20.3, -15.2], "CCSD(T)": [-26.8, -19.7, -14.8]}}}}, "simulated_growth": {"about": "Simulated every 25 °C. Growth is the metal's atoms a nm² in the last cycle, and counts from 0.15. It's unlimited, as in chemical vapour deposition, if it's over 30 or if a dose of the precursor by itself still deposits over a quarter as much after 200 to 1,900 s of it, on the shared steps, which lack any traps or routes that this cycle's add. That deposit may then still be changing, by tenfold or more. What one reactant deposits otherwise is named at about that share, and etching is a net loss of the metal. Such rates assume an endless supply of gas. Self-limited growth needn't be saturated, since the cycle may clear the residues that stop a reactant by itself. A window is where growth is self-limited, the metal's share of the deposit is within 9 at.% of the film's, the precursor doesn't go on depositing with its residues, and no foreign solid is named. One is named only if it's favoured at the end of every dose (in unlimited growth, of the precursor's), among the elements and the incomplete set of compounds, nearly all binary, that were calculated. The face also has to hold over one atom a nm² of each of its foreign elements, even if only in whole ligands, so a solid may be favoured within a window too. Of several, the one that gains most for each of its atoms is named, though another may be more stable. All four functionals put every checked deposition from a halide, a carbonyl or RuO4 too far uphill, by about half of its enthalpy's mean size, so a lack of growth, or etching, may be false even where they agree.", "doubt": "The precursor's carbon has no sink in the model's main runs, so any that stays shuts the face, and limits the growth by assumption. A lack of deposition by the precursor alone, or a window's upper end, is therefore no sign that it's stable. In the other limit, if its carbon can also become graphite with no barrier, which may be too easy, the precursor alone first goes on depositing at 450 °C in rev-vdW-DF2. Only bare C atoms and chains become graphite, so any other fragments can jam the face, and delay that by over 100 K. Near or below the simulated amounts of O*, DFT's layers rebuild the face or react, so their saturation is unsure, and a real face may go on reacting.", "rev-vdW-DF2": {"outcomes": {"50 to 75 °C": "no growth of W, with solid W17O47 favoured", "100 °C": "no growth of W", "125 to 175 °C": "no growth of W, with solid W17O47 favoured", "200 to 500 °C": "no growth of W", "525 to 650 °C": "self-limited growth"}, "°C": [100, 150, 200, 250, 300, 350, 400], "W in a cycle": [0, 0, 0, 0, 0, 0, 0], "W from the precursor alone, with no sink for its carbon": [0, 0, 0, 0, 0, 0, 0], "W from the precursor alone, if its residues can form solids, and its carbon graphite, with no barrier": [0, 0, 0, 0, 0, 0, 0.022], "C left in broken ligands by its first dose": [12, 12, 11, 10, 10, 9.5, 9.0], "at_400_°C_where_the_cycles_give_no_growth": {"left_on_each_nm2": {"O*": 14, "C2*": 6.4, "N*": 0.64, "C*": 0.09}, "most_limiting_step": "HCO* → CO* + H*, in the dose and purge of CH3OH. Its barrier on the bare face is 0.92 eV. Made ten times faster both ways, it raises the growth a few cycles later from 0.0003 to 0.00088, the most of 1 tried that pile up no residue. Over the last 20 of 200 more cycles the mean growth is 0.00089 with that haste, and 0.00059 without."}}, "r²SCAN+rVV10": {"outcomes": {"50 to 75 °C": "no growth of W, with solid W17O47 favoured", "100 °C": "no growth of W, with solid WO2 favoured", "125 °C": "no growth of W", "150 to 200 °C": "no growth of W, with solid W17O47 favoured", "225 °C": "no growth of W, with solid WO2 favoured", "250 to 600 °C": "no growth of W", "625 to 650 °C": "self-limited growth"}, "°C": [100, 150, 200, 250, 300, 350, 400], "W in a cycle": [0, 0, 0, 0, 0, 0, 0], "W from the precursor alone, with no sink for its carbon": [0, 0, 0, 0, 0, 0, 0], "W from the precursor alone, if its residues can form solids, and its carbon graphite, with no barrier": [0, 0, 0, 0, 0, 0, 0], "C left in broken ligands by its first dose": [11, 12, 11, 10, 10, 9.8, 9.5], "at_400_°C_where_the_cycles_give_no_growth": {"left_on_each_nm2": {"O*": 14, "C2*": 5.3, "N*": 2.0}, "most_limiting_step": "The face is still slowly filling with C, of which the doses remove less than they bring."}}, "optB88-vdW": {"outcomes": {"50 to 250 °C": "no growth of W, with solid W17O47 favoured", "275 to 475 °C": "no growth of W", "500 to 650 °C": "self-limited growth"}, "°C": [100, 150, 200, 250, 300, 350, 400], "W in a cycle": [0, 0, 0, 0, 0, 0, 0.0074], "W from the precursor alone, with no sink for its carbon": [0, 0, 0, 0, 0, 0, 0], "W from the precursor alone, if its residues can form solids, and its carbon graphite, with no barrier": [0, 0, 0, 0, 0, 0, 0.022], "C left in broken ligands by its first dose": [9.0, 12, 11, 10, 9.8, 9.5, 8.8], "at_400_°C_where_the_cycles_give_no_growth": {"left_on_each_nm2": {"O*": 14, "C2*": 4.9, "N*": 2.2, "C*": 0.15}}}, "RPBE": {"outcomes": {"50 °C": "no growth of W, with solid WO3 favoured", "75 to 100 °C": "no growth of W, with solid W17O47 favoured", "125 to 650 °C": "no growth of W"}, "°C": [100, 150, 200, 250, 300, 350, 400], "W in a cycle": [0, 0, 0, 0, 0, 0, 0], "W from the precursor alone, with no sink for its carbon": [0, 0, 0, 0, 0, 0, 0], "W from the precursor alone, if its residues can form solids, and its carbon graphite, with no barrier": [0, 0, 0, 0, 0, 0, 0], "C left in broken ligands by its first dose": [1.1, 0.96, 1.1, 2.8, 2.0, 1.3, 0.81], "at_400_°C_where_the_cycles_give_no_growth": {"left_on_each_nm2": {"O*": 14, "C2*": 3.0, "N*": 0.46, "C*": 0.24}, "most_limiting_step": "None was confirmed. Making W((CH3)3CN)2(N(CH3)2)2(g) → W((CH3)3CN)2(N(CH3)2)2* ten times faster both ways raises the growth a few cycles later from 0.0003 to 0.00049, the most of 51 tried that pile up no residue, but that gain fades. Over the last 20 of 200 more cycles the mean growth is 0.00022 with that haste, and 0.00016 without. No other step was followed so long."}}, "rev-vdW-DF2, if every adsorbate crowds every other": {"50 to 150 °C": "no growth of W, with solid W17O47 favoured", "175 to 200 °C": "no growth of W, with solid C favoured", "225 to 650 °C": "no growth of W, with solid W17O47 favoured"}}, "one_simulated_cycle": {"about": "Cycle 12 of rev-vdW-DF2's simulation at 525 °C, on each nm². Only the largest amounts are given.", "doses": [{"dose": "W((CH3)3CN)2(N(CH3)2)2", "gases_given_off_less_taken_up": {"H2(g)": 2.6, "CO(g)": 0.65, "N2(g)": 0.19, "W((CH3)3CN)2(N(CH3)2)2(g)": -0.17, "CH3C(CH2)CH3(g)": 0.0057}, "left_after_its_purge": {"O*": 10, "C2*": 5.6, "N*": 0.84, "C*": 0.26}}, {"dose": "O2", "gases_given_off_less_taken_up": {"O2(g)": -13, "CO2(g)": 11, "CO(g)": 0.032}, "left_after_its_purge": {"O*": 14, "N*": 0.84}}, {"dose": "CH3OH", "gases_given_off_less_taken_up": {"H2(g)": 1500, "CH3OH(g)": -760, "CO(g)": 730, "CO2(g)": 13, "N2(g)": 0.15, "HCHO(g)": 0.063}, "left_after_its_purge": {"O*": 11, "C2*": 4.9, "N*": 0.54, "C*": 0.28}}]}, "simulated_window_up_to_400_°C": {"rev-vdW-DF2": "none", "r²SCAN+rVV10": "none", "optB88-vdW": "none", "RPBE": "none", "agreement": "No functional has one.", "rev-vdW-DF2, if every adsorbate crowds every other": "none", "solids_within_a_cycle": "At 525 °C rev-vdW-DF2 favours solid WC after W((CH3)3CN)2(N(CH3)2)2, by 0.27 eV an atom; and W17O47 after O2, by 1.55 eV an atom; and WC after CH3OH, by 0.28 eV an atom. The model keeps such atoms on top, for another dose to remove, so a real film may be less pure, or that solid."}}